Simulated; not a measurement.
{"formula": "PdSnF6", "space_group": "P-31c", "property": "Bader charges", "method": {"name": "r²SCAN, with Bader's analysis of the density", "program": "our DFT code", "known_error": "In our tests on over 100 crystals, our DFT code's and VASP's mean charges of an element differed by 0.01 e in the median, and by about 0.3 e at most, in perchlorates, where our DFT code's match a calculation with all the electrons."}, "notes": ["A Bader charge is not an oxidation state: in a salt it's usually smaller, and in an alloy it also counts how the atoms share the space.", "Our own script averages the atoms' charges, and gives any maximum of the density on a bond between two like atoms of a non-metal or metalloid to those atoms.", "The values leave out spin–orbit coupling.", "The remaining notes are on the crystal's structure and ground state.", "r²SCAN can choose the wrong magnetic order, or give one to a crystal that really has none."], "caution": "The crystal's structure or ground state is in some doubt; see the notes after the results.", "values": {"mean_charges_e": {"Pd": 1.41, "Sn": 2.85, "F": -0.71}, "mean_basin_volumes_Å3": {"Pd": 14.8, "Sn": 9.3, "F": 14.3}}, "structure": {"cell": {"a": 5.083, "c": 9.83}, "sites": [["Pd", "2c", "1/3", "2/3", 0.25], ["Sn", "2b", 0, 0, 0], ["F", "12i", -0.0005, 0.3159, 0.1173]], "relaxed_in": "r²SCAN", "starting_structure": "a calculated one from the Alexandria database"}, "ground_state": {"method": "r²SCAN", "program": "our DFT code", "energy_above_hull_meV_per_atom": 6, "magnetic_order": "antiferromagnetic"}, "notes_on_the_results": {"notes": ["The remaining notes are on the crystal's structure and ground state.", "The crystal lies 6 meV per atom above another structure of this formula, one built by analogy with a form of NiSnF₆, in space group R-3.", "Without a U, the gap in r²SCAN of a compound with moments on an open d shell can be several times too narrow."]}, "run_times": {"this_property": ["Our DFT code, r²SCAN single point with Bader charges (16 atoms, 256 k-points, spin-polarised): 28 s on 16 vCPUs (AMD EPYC)."]}}